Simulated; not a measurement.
{"molecule": "OsH2", "what": "The cross section and rate for the ionisation of osmium dihydride by electrons, with its polarisability, in the gas", "formula": "H2Os", "about": "Each species is calculated as one molecule in vacuum, in its lowest form found. Molecules are chosen to fill series, and some have never been made.", "series": ["The ions of MH2, in the gas", "The ions of OsX2, in the gas", "The ions of OsHₙ, in the gas"], "method": {"structure": "The lowest form found of the neutral, a triplet, from starts that the learned potential OrbMol-v2 proposed. It was relaxed in ωB97X-D3(BJ), in PySCF.", "cross_section": "The binary-encounter-Bethe (BEB) model of Kim and Rudd (Phys. Rev. A 50, 3954), a formula with no fitted constant, on the binding and kinetic energies of Hartree–Fock orbitals from PySCF 2.15.1. Those are in def2-TZVP. The level with the largest share (100%) of the orbital that ωB97X-D3(BJ)'s ion lacks is moved to ωB97M-V's vertical ionisation energy, as is any that lies above that, and the others keep Hartree–Fock's energies, which are often too deep. The rates depend strongly on those levels, so they're rougher than the peak. It's the total over all the ions that a collision gives, but leaves out excitation followed by autoionisation. Orbitals of like energies are listed together. Atoms beyond Ne have that basis uncontracted, and SBKJC core potentials, after Huo and Kim (Chem. Phys. Lett. 319, 576). Ionisation from those cores is left out.", "on_G₀W₀'s_levels": "The same sum, on ωB97X-D3(BJ)'s orbitals in that basis, with their binding energies from PySCF's G₀W₀ (density-fitted, by analytic continuation), and with no level moved. Each estimates a band of the photoelectron spectrum, without spin–orbit coupling, though beyond about 20 eV a real band often breaks up into satellites. Levels that DFT puts deeper than 40 eV only keep DFT's energies, and are marked so. A level's make-up is Löwdin's, in the free atoms' orbitals. Each spin has levels of its own, which only roughly stand for the ion's multiplets.", "dipole_and_polarisability": "ωB97M-V without its VV10 term, in PySCF, with all electrons in x2c-TZVPPall and diffuse functions. The polarisability is the electronic part alone, from the dipole in small static fields."}, "checks_against_measurements": ["On 1 measured peak cross section of a transition metal's compound, BEB on Hartree–Fock's levels is off by 0.30 Å² (2.0%), but that is too few to judge. BEB on G₀W₀'s levels is off by 9.7%.", "The rates, and the cross sections away from the peak, aren't checked.", "On 23 measured first photoelectron bands of transition metals' compounds (mostly closed shells), G₀W₀ is off by a mean of 0.25 eV (2.6%) and at most 0.7 eV, which passes the limit of 5% that was set beforehand. Their deeper levels aren't checked.", "On 16 measured polarisabilities (of hydrides, halides, three metallocenes and OsO4), ωB97M-V is off by a mean of 0.31 Å³ (3.6%), which passes the limit of 6% that was set beforehand, as do its trends. It had no case like this one, so this counts as unchecked."], "vertical_ionisation_energy_eV": {"ωB97M-V": 8.38, "PBE0-D3(BJ)": 8.35, "r²SCAN-D4": 8.43, "B2GP-PLYP-D3(BJ)": 8.38, "CCSD(T)": 8.29}, "Hartree–Fock_orbitals_[binding_eV,kinetic_eV,electrons]": [[9.1, 51.1, 2, "moved to the ionisation energy"], [10.0, 34.0, 1], [10.5, 51.4, 2], [11.4, 53.5, 1], [12.1, 25.7, 1], [12.3, 31.7, 1], [12.7, 18.6, 1], [12.8, 30.6, 1], [58.9, 56.9, 2], [60.0, 56.0, 1], [62.4, 55.9, 2], [63.4, 55.4, 1], [104.6, 42.7, 1], [107.1, 42.2, 1]], "BEB_cross_section_Å²": {"10 eV": 0.241, "12 eV": 0.824, "15 eV": 2.19, "20 eV": 4.11, "30 eV": 6.26, "50 eV": 7.61, "70 eV": 7.71, "100 eV": 7.33, "200 eV": 5.72, "500 eV": 3.33, "1000 eV": 2.01}, "its_peak": {"eV": 64, "Å²": 7.73}, "BEB_rate_coefficient_for_Maxwellian_electrons_m³_per_s": {"kT = 2 eV": {"value": 4.4e-16, "with_the_methods'_highest_and_lowest_ionisation_energies": [4.3e-16, 4.5e-16]}, "kT = 3 eV": {"value": 2.9e-15, "with_the_methods'_highest_and_lowest_ionisation_energies": [2.9e-15, 3e-15]}, "kT = 5 eV": {"value": 1.6e-14, "with_the_methods'_highest_and_lowest_ionisation_energies": [1.5e-14, 1.6e-14]}, "kT = 10 eV": {"value": 6.7e-14, "with_the_methods'_highest_and_lowest_ionisation_energies": [6.7e-14, 6.8e-14]}}, "on_G₀W₀'s_levels": {"G₀W₀_levels_[binding_eV,kinetic_eV,electrons,make-up]": [[7.9, 49.6, 2, "98% Os 5d"], [8.8, 48.9, 2, "94% Os 5d"], [9.5, 41.9, 1, "73% Os 5d, 25% Os 6s"], [9.6, 52.5, 1, "100% Os 5d"], [11.6, 29.9, 1, "55% H 1s, 43% Os 5d"], [11.9, 32.4, 1, "49% Os 5d, 49% H 1s"], [12.2, 19.8, 1, "57% H 1s, 27% Os 6s"], [12.4, 24.2, 1, "52% H 1s, 25% Os 5d"], [54.1, 56.8, 3, "99% Os 5p", "DFT's"], [55.5, 56.4, 3, "99% Os 5p", "DFT's"], [95.4, 43.4, 2, "98% Os 5s", "DFT's"]], "BEB_cross_section_Å²": {"8 eV": 0.0234, "10 eV": 0.595, "12 eV": 1.47, "15 eV": 3.09, "20 eV": 5.19, "30 eV": 7.46, "50 eV": 8.78, "70 eV": 8.83, "100 eV": 8.34, "200 eV": 6.43, "500 eV": 3.72, "1000 eV": 2.24}, "its_peak": {"eV": 62, "Å²": 8.87}, "BEB_rate_coefficient_for_Maxwellian_electrons_m³_per_s": {"kT = 2 eV": 7.5e-16, "kT = 3 eV": 4.4e-15, "kT = 5 eV": 2.1e-14, "kT = 10 eV": 8.3e-14}, "agreement": "Its first level, at 7.81 eV, is 6% below ωB97M-V's vertical ionisation energy without its spin–orbit shift. Its peak is 15% above that on Hartree–Fock's levels, and its rate at kT = 3 eV is 51% above theirs."}, "in_ωB97M-V": {"dipole_moment_D": 1.92, "mean_polarisability_Å³": 6.65}, "atoms_in_ωB97X-D3(BJ)_Å": "Os 0.000 0.000 0.000; H -0.111 -1.568 0.241; H 1.303 0.471 0.782", "run_times": ["ωB97X-D3(BJ) relaxations of a neutral species, with its vibrations, and its single points in four functionals and with spin–orbit coupling, and its ions at that structure, its Hartree–Fock orbitals and its dipole in small fields, in PySCF (3 atoms): 361 s on 4 vCPUs (AMD EPYC).", "ωB97X-D3(BJ) single points of a neutral and its cation, with the neutral's Hartree–Fock orbitals and G0W0 levels, in PySCF (3 atoms): 11 s on 4 vCPUs (AMD EPYC)."]}